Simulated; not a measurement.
{"formula": "RbBeP", "space_group": "Pnma", "property": "Bader charges", "method": {"name": "r²SCAN+rVV10, with Bader's analysis of the density", "program": "our DFT code", "known_error": "In our tests on over 100 crystals, our DFT code's and VASP's mean charges of an element differed by 0.01 e in the median, and by about 0.3 e at most, in perchlorates, where our DFT code's match a calculation with all the electrons."}, "notes": ["A Bader charge is not an oxidation state: in a salt it's usually smaller, and in an alloy it also counts how the atoms share the space.", "Our own script averages the atoms' charges, and gives any maximum of the density on a bond between two like atoms of a non-metal or metalloid to those atoms.", "The remaining notes are on the crystal's structure and ground state.", "The gap in r²SCAN+rVV10 is typically 20 to 30% too narrow, by our tests."], "structure": {"cell": {"a": 6.196, "b": 3.727, "c": 12.577}, "sites": [["Rb", "4c", 0.0936, 0.25, 0.1611], ["Be", "4c", 0.0626, 0.25, 0.4654], ["P", "4c", 0.3655, 0.25, 0.8939]], "relaxed_in": "r²SCAN+rVV10", "starting_structure": "a calculated one from the Open Quantum Materials Database"}, "values": {"mean_charges_e": {"Rb": 0.77, "Be": 1.6, "P": -2.36}, "mean_basin_volumes_Å3": {"Rb": 27.9, "Be": 2.7, "P": 42.0}}, "ground_state": {"method": "r²SCAN+rVV10", "program": "our DFT code", "energy_above_hull_meV_per_atom": 0, "magnetic_order": "none"}, "run_times": {"this_property": ["Our DFT code, r²SCAN+rVV10 single point with Bader charges (12 atoms, 150 k-points): 27 s on 4 vCPUs (Intel Xeon)."]}}